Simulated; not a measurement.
{"formula": "Ba3Sr2LaTe6", "space_group": "C2/m", "property": "orbital make-up of the electronic states", "method": {"name": "r²SCAN+rVV10, with Löwdin's projections of the states", "program": "our DFT code", "known_error": "In our tests on 61 crystals, our DFT code and VASP agreed within 0.05 eV on a centre and 1 point on a share nine times in ten, but another choice of orbitals often changes a share by 10 to 60% of itself, and typically moves a centre by 0.1 eV, or by 0.3 for an early metal's d and 0.7 for a metal's p."}, "notes": ["Our DFT code projects the states on free atoms' orbitals, made orthogonal by Löwdin's method, and our own script averages over energy, so counts and shares are approximate.", "A shell's centre is the mean energy of the middle 80% of its filled states, over all its element's atoms, and its marks are the means around their 10% and 90% points. Its count includes its share of the bonds, so a formally empty shell has one too.", "Energies are from the Fermi level, and states are counted down to −12 eV, or −17 for Ba 5p, La 5d, Te 5s and Te 5p. A shell may have gaps between its marks, so its centre is a mean and needn't be a level. Weight in a distant band can pull a mark far out, and the centre too.", "Densities of states are of both spins, and are converged to about 5%, except beside narrow peaks and in dips. Those at the Fermi level are averaged over about 0.1 eV, so beside a steep edge they take in its tail.", "The rest of the states lies in shells that aren't named, such as most elements' outer s, or in no orbital, as between the atoms. Most metals' empty p shells aren't projected on, so their neighbours' counts and shares take in part of that weight.", "The empty d shells of Ba and Sr are projected on for the shares, and not for the counts.", "The d shells of Ba, Sr and La are wide enough to take in part of the neighbours' states, so their weight in the filled states and at the Fermi level can be too high.", "The f shell of La is empty in the free atom, so its count is mixed in from other states, and its weight in the filled states and at the Fermi level depends much on the projection.", "These states are calculated without spin–orbit coupling, which would split Ba 5p and Te 5p."], "structure": {"cell": {"a": 20.956, "b": 4.78, "c": 9.63, "beta": 103.68}, "sites": [["Ba", "2a", 0, 0, 0], ["Ba", "4i", 0.3322, 0, 0.6675], ["Sr", "4i", 0.3331, 0, 0.1652], ["La", "2c", 0, 0, 0.5], ["Te", "4i", 0.1605, 0, 0.5891], ["Te", "4i", 0.1695, 0, 0.0757], ["Te", "4i", 0.4976, 0, 0.2641]], "relaxed_in": "r²SCAN+rVV10", "starting_structure": "a calculated one from the Alexandria database"}, "values": {"filled_shells": {"Ba 5p": {"electrons_per_atom": 6.0, "centre_eV": -14.69, "lower_mark_eV": -14.9, "upper_mark_eV": -14.1}, "La 5d": {"electrons_per_atom": 2.0, "centre_eV": null, "lower_mark_eV": null, "upper_mark_eV": -0.2}, "La 4f": {"electrons_per_atom": 0.2, "centre_eV": -2.88, "lower_mark_eV": -4.7, "upper_mark_eV": -0.7}, "Te 5s": {"electrons_per_atom": 1.8, "centre_eV": -11.75, "lower_mark_eV": -12.3, "upper_mark_eV": -11.5}, "Te 5p": {"electrons_per_atom": 5.2, "centre_eV": -3.41, "lower_mark_eV": -4.3, "upper_mark_eV": -2.8}}, "states_at_the_fermi_level_per_eV_per_atom": 0.24, "mean_states_per_eV_per_atom_in_ranges_from_the_fermi_level": {"−1.5 to 0 eV": 0.056, "−0.3 to 0 eV": 0.2, "0 to 0.3 eV": 0.35, "0 to 1.5 eV": 1.19}, "shares_at_the_fermi_level_percent": {"Ba 5d": 39, "La 5d": 33, "Sr 4d": 13, "Te 5p": 6, "La 4f": 4, "the rest": 5}, "states_at_the_fermi_level_per_eV_per_atom_of_its_element": {"Ba 5d": 0.38, "Sr 4d": 0.19, "La 5d": 0.96, "La 4f": 0.12, "Te 5s": 0.001, "Te 5p": 0.028}}, "ground_state": {"method": "r²SCAN+rVV10", "program": "our DFT code", "energy_above_hull_meV_per_atom": 20, "magnetic_order": "none"}, "notes_on_the_results": {"notes": ["Part of La 5d lies far down, among the s bands, which pull its lower mark down to −9.1 eV, and can pull its centre too, which comes out at −3.47 eV, so neither is given as a value.", "Within 1.5 eV of the Fermi level the density of states, per eV and atom and averaged over about 0.1 eV, is highest (3.82) at +0.95 eV. It stays above half of that from +0.78 to +1.08 eV. Unaveraged, it is under 0.002, as in a gap or a very light band, from about −2.25 to −0.60 eV.", "The remaining notes are on the crystal's structure and ground state.", "The ground state's Fermi level lies about 0.6 eV above a gap of about 1.6 eV, with 1 electron between them for every 12 atoms."]}, "run_times": {"this_property": ["Our DFT code, r²SCAN+rVV10 single point with density of states, 2 runs (12 atoms, 256 k-points, 1,372-point k-mesh for the density of states): 2.1 to 2.3 min each on 16 vCPUs (AMD EPYC).", "Of these, the runs added for the analysis of the shells (methods run: r²SCAN+rVV10) used 34 vCPU-minutes.", "Of these, the runs added for the analysis of the Fermi level (methods run: r²SCAN+rVV10) used 37 vCPU-minutes.", "A calculation may also rest on runs that weren't added for it."]}}